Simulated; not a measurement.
{"compound": "In(iPr-amd)2Cl", "formula": "C16H34ClInN4", "g_per_mol": 432.7, "ligands_with_charges_guessed_from_their_bond_lengths": {"iPr-amd": "CC(C)N=C(C)[N-]C(C)C, bound by 2 N", "Cl": "[Cl-], bound by 1 Cl"}, "crystal": "The start is a measured structure (at 113 K, Gebhard et al., 2017, doi:10.1039/C7DT01280B; COD 7043167). As it's used here, it's in C2/c and is made of molecules, with 2 C16H34ClInN4 in a primitive cell.", "method": "Plane-wave PAW DFT in VASP 6.6.1, at 520 eV, without spin–orbit coupling. rev-vdW-DF2 relaxed the crystal, with its cell and in its starting symmetry unless a mode at Γ proved clearly unstable, and the free molecule. r²SCAN-D4, r²SCAN+rVV10 and, in all but the dearest crystals, PBE0-D4 are single points on those structures. The compound is taken to stay this crystal and to evaporate whole: melting, other crystal forms, the loss of a ligand and decomposition weren't calculated, so a value doesn't show that it can be sublimed. Each molecule is in a cube that keeps it over 9 Å from its images, with a dipole correction. The crystal's k-mesh is 2×2×2 for its energies, in a primitive cell of 8.7×8.7×14.0 Å, and repeats over at least 10.5 Å for its relaxation. PBE0's exact exchange is cut off at 7 Å in both phases. No larger or smaller molecule was tried in the vapour. Every method shares rev-vdW-DF2's harmonic vibrations. The crystal has no thermal expansion or disorder, which overstates the entropy of sublimation and the pressure. The gas is ideal, with one conformer and any mirror image. Above its melting point the real pressure is the liquid's, which is lower. The vibrations come from finite differences, of 0.015 Å in the gas and 0.015 Å in the crystal, in a cell of 224 atoms at one k-point, with Phonopy and no dipole–dipole correction. Imaginary modes count as real, and none as under 8 cm⁻¹. By our own approximation, each group that can turn has a weak further spring, so that its entropy tends to a free rotor's and doesn't grow without limit.", "known_errors": ["In a check against measurements, rev-vdW-DF2 met our marks for enthalpies and temperatures, but missed our mark for changes between like compounds. They're mostly halides, carbonyls, cyclopentadienyls and β-diketonates, with no amide or alkoxide. Some vibrations, single points and gases' shapes were redone after its first scores.", "On 69 measured crystals the enthalpy's mean error was 13% in rev-vdW-DF2, 13% in r²SCAN-D4, 19% in r²SCAN+rVV10 and 11% in PBE0-D4, with biases of +8%, +3%, +17% and +3%. Part of that is the measurements', as two of one compound differ by 13% on average, in the 39 that have several. In rev-vdW-DF2 the change between 92 like pairs was off by 14 kJ/mol (81% of its mean size), with the right sign in 40 of the 53 changes of 10 kJ/mol or more.", "On 29, the kelvins at which a measured pressure is reached were off by 8%, 12%, 8% and 12%, in that order of methods, and the pressures by a mean 1.0, 1.6, 1.0 and 1.7 powers of ten. For the 16 metal-organics, hypothetical packings included, log10 of the calculated pressure over the measured one averaged +1.2, +1.9, +0.1 and +2.4, and 9 M(acac)3's entropies of sublimation were 12 to 20% too high, which r²SCAN+rVV10's high enthalpies offset.", "Hypothetical packings were off by 24% in 25 enthalpies and 15% in 6 temperatures, in rev-vdW-DF2. The worst temperature, ZrBr4's, was off by -44%.", "A second DFT program, our DFT code, repeated 44 early crystals' static energies on the same structures. It differed by a mean 1.5% in r²SCAN+rVV10, but was always lower in rev-vdW-DF2: by 4 to 7% for compounds with carbon, and by up to 18% for halides.", "In small crystals, 680 eV (six tested) or finer grids (five) moved the static energies by 0.6% at most. Another 3 Å on the least vacuum and the mesh's least repeat (eleven) moved them by up to 0.3%, or 2% in SbI3. A larger cell for the vibrations moved six crystals' entropies by up to 1.6%, and their lowest optical modes by up to 7%, but in 39 whose first cell had forces of over 0.04 eV/Å it moved the entropy by up to 6%, and in 17 of those a low mode by 10 to 58%. ", "For a random 30 early molecules of over 35 atoms, a longer search of the gas's shapes, from another seed, gained at most 0.6 kJ/mol (0.3% of the static energy). "], "spin": {"net_unpaired_electrons": "0", "about": "No other spin of the crystal's own molecule was calculated."}, "sublimation": [{"change": "In(iPr-amd)2Cl, crystal → In(iPr-amd)2Cl, gas", "static_energy_kJ_per_mol": {"rev-vdW-DF2": 145.1, "r²SCAN-D4": 129.1, "r²SCAN+rVV10": 149.4, "PBE0-D4": 122.7, "range": "26.7 kJ/mol, 20% of their mean size"}, "enthalpy_at_298_K_kJ_per_mol": {"rev-vdW-DF2": 141.6, "r²SCAN-D4": 125.6, "r²SCAN+rVV10": 145.9, "PBE0-D4": 119.2, "range": "26.7 kJ/mol, 20% of their mean size"}, "entropy_at_298_K_and_1_bar_J_per_mol_K": 266, "zero_point_change_kJ_per_mol": -3.5}], "vapour_pressure_over_the_crystal": {"°C": [25, 125, 175, 225], "log10_Pa": {"r²SCAN-D4": [-3.1, 2.4, 4.2, 5.6], "r²SCAN+rVV10": [-6.7, 1.8, 3.5], "PBE0-D4": [-2.0, 3.2, 4.9, 6.3]}, "K_at_which_it_is_133_Pa_(1_Torr)": {"rev-vdW-DF2": 443, "r²SCAN-D4": 392, "r²SCAN+rVV10": 457, "PBE0-D4": 372, "range": "85 K, 20% of their mean size"}}, "parts_of_the_first_static_energy_kJ_per_mol": {"parting_the_rigid_molecules_in_rev-vdW-DF2": 154.0, "their_relaxing_in_the_gas_in_rev-vdW-DF2": -9.0, "the_D4_term_of_r²SCAN-D4": 81.3, "the_D4_term_of_PBE0-D4": 133.7}, "in_rev-vdW-DF2": {"mean_bonds_Å": {"measured": {"In–Cl": 2.376, "In–N": 2.208}, "relaxed_crystal": {"In–Cl": 2.416, "In–N": 2.237}, "gas": {"In–Cl": 2.405, "In–N": 2.237}}, "crystal": {"density_g_per_cm3": 1.431, "short_contacts_between_molecules_Å": {"Cl···H": 2.67, "H···H": 2.23, "C···C": 3.4, "In···C": 4.35}, "lowest_optical_modes_at_Γ_cm-1": "27 31 33 40 45 48 51 51 59 63 67 71", "space_group": "C2/c", "hall_symbol": "-C 2yc", "cell_Å_and_degrees": [11.527, 13.029, 13.997, 90.0, 107.085, 90.0], "fractional_sites": "In 0.5000 0.2499 0.7500; Cl 0.5000 0.4353 0.7500; N 0.5367 0.2156 0.9163; N 0.6638 0.1658 0.8313; C 0.6376 0.1643 0.9185; C 0.7153 0.1101 0.0097; C 0.4396 0.1646 0.0465; C 0.4299 0.3465 0.9829; C 0.8035 0.1555 0.7317; C 0.6805 0.0005 0.7519; C 0.5060 0.2482 0.0058; C 0.7471 0.0972 0.8019; H 0.6791 0.0325 0.0143; H 0.7155 0.1514 0.0783; H 0.8096 0.1020 0.0086; H 0.3511 0.1471 0.9920; H 0.4228 0.1904 0.1163; H 0.4931 0.0932 0.0624; H 0.4771 0.4071 0.9540; H 0.4105 0.3750 0.0508; H 0.3426 0.3319 0.9256; H 0.7312 0.1819 0.6656; H 0.8660 0.1057 0.7068; H 0.3537 0.7236 0.7688; H 0.6386 0.9600 0.8025; H 0.7437 0.9479 0.7309; H 0.6076 0.0221 0.6839; H 0.5909 0.2666 0.0652; H 0.8208 0.0733 0.8688"}, "gas": {"In(iPr-amd)2Cl": {"search": "The learned potential OrbMol-v2 relaxed 56 shaken starts, with any groups turned, and no other isomer tried. DFT relaxed the shape that it has in the crystal's start, and the potential's lowest. The second ended lower, by 2.6 kJ/mol.", "ligand_atoms_at_bonding_distance": "In has 1 Cl and 4 N", "dipole_D": 5.13, "symmetry_within_0.3_Å": {"symmetry_number": 2, "is_chiral": true}, "lowest_modes_cm-1": "25 34 37 40 42 50 57 62 77 83 86 86", "structure_Å": "In 0.303 0.122 0.181; Cl 2.253 0.909 1.347; N -0.501 -1.375 1.668; N 0.015 -1.993 -0.417; N 0.424 1.343 -1.715; N -1.381 1.441 -0.400; C -0.429 -2.370 0.786; C -0.776 1.884 -1.506; C -0.835 -3.790 1.085; C -1.422 2.878 -2.434; C -1.036 -0.217 3.733; C 0.750 -1.999 3.698; C 1.442 -3.145 -2.038; C -0.753 -2.085 -2.732; C 2.494 0.806 -2.862; C 2.084 3.143 -2.004; C -2.818 2.590 1.216; C -3.493 0.371 0.194; C -0.593 -1.542 3.113; C 0.006 -2.814 -1.618; C 1.442 1.885 -2.604; C -2.764 1.701 -0.031; H -1.717 -4.065 0.485; H -1.087 -3.925 2.142; H -0.027 -4.490 0.823; H -1.745 3.774 -1.883; H -2.318 2.436 -2.898; H -0.742 3.187 -3.235; H -0.305 0.574 3.499; H -1.107 -0.306 4.828; H -2.020 0.088 3.346; H 1.529 -1.255 3.469; H 1.063 -2.963 3.266; H 0.683 -2.118 4.792; H 2.005 -2.219 -2.231; H 1.456 -3.757 -2.954; H 1.965 -3.696 -1.241; H -1.797 -1.903 -2.435; H -0.751 -2.674 -3.663; H -0.283 -1.108 -2.934; H 2.960 0.498 -1.912; H 3.286 1.185 -3.525; H 2.041 -0.079 -3.334; H 1.331 3.929 -1.835; H 2.545 2.899 -1.034; H 2.859 3.548 -2.674; H -2.300 2.099 2.055; H -3.859 2.788 1.517; H -2.319 3.553 1.029; H -3.493 -0.232 -0.727; H -4.537 0.539 0.501; H -2.985 -0.211 0.980; H -1.365 -2.301 3.354; H -0.520 -3.765 -1.412; H 0.986 2.148 -3.581; H -3.274 2.234 -0.856"}}}, "run_times": ["r²SCAN single point on a molecule, to choose its spin, in VASP (56 atoms): 55 s on 16 vCPUs (AMD EPYC).", "rev-vdW-DF2 relaxation of a crystal and its cell in VASP (112 atoms): 957 s on 16 vCPUs (AMD EPYC).", "rev-vdW-DF2 force constants of a crystal by finite differences in VASP, 4 runs (224 atoms): 2,360 to 2,843 s each on 32 vCPUs (AMD EPYC, Intel Xeon).", "phonons and free energies from the force constants, in Phonopy (112 atoms): 4 s on 4 vCPUs (AMD EPYC).", "single points on a crystal, up to r²SCAN+rVV10, in VASP (112 atoms): 504 s on 16 vCPUs (AMD EPYC).", "single points on a crystal, up to PBE0, in VASP (112 atoms): 6,456 s on 16 vCPUs (Intel Xeon).", "rev-vdW-DF2 single point on a molecule in its crystal's shape, in VASP (56 atoms): 139 s on 16 vCPUs (AMD EPYC).", "a search of a molecule's shapes, with the learned potential OrbMol-v2 (56 atoms): 299 s on 8 vCPUs (AMD EPYC).", "rev-vdW-DF2 relaxation of a molecule in VASP, 2 runs (56 atoms): 800 to 1,149 s each on 16 vCPUs (AMD EPYC).", "rev-vdW-DF2 force constants of a molecule by finite differences in VASP, 6 runs (56 atoms): 1,904 to 2,740 s each on 16 vCPUs (AMD EPYC).", "single points on a molecule, up to r²SCAN+rVV10, in VASP (56 atoms): 533 s on 16 vCPUs (AMD EPYC).", "single points on a molecule, up to PBE0, in VASP (56 atoms): 683 s on 16 vCPUs (AMD EPYC)."]}